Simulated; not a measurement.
{"formula": "Sn2AsTe", "space_group": "R-3m", "property": "Bader charges", "method": {"name": "r²SCAN+rVV10, with Bader's analysis of the density", "program": "our DFT code", "known_error": "In our tests on over 100 crystals, our DFT code's and VASP's mean charges of an element differed by 0.01 e in the median, and by about 0.3 e at most, in perchlorates, where our DFT code's match a calculation with all the electrons."}, "notes": ["A Bader charge is not an oxidation state: in a salt it's usually smaller, and in an alloy it also counts how the atoms share the space.", "Our own script averages the atoms' charges, and gives any maximum of the density on a bond between two like atoms of a non-metal or metalloid to those atoms.", "Electrons between the atoms, as in an electride, count as an atom's unless the density has a maximum there.", "The values leave out spin–orbit coupling."], "values": {"mean_charges_e": {"Sn": 0.69, "As": -0.79, "Te": -0.6}, "mean_basin_volumes_Å3": {"Sn": 23.5, "As": 26.8, "Te": 34.6}}, "structure": {"cell": {"a": 4.208, "c": 21.203}, "sites": [["Sn", "6c", 0, 0, 0.2596], ["As", "3a", 0, 0, 0], ["Te", "3b", 0, 0, 0.5]], "relaxed_in": "r²SCAN+rVV10", "starting_structure": "a calculated one from the Alexandria database"}, "ground_state": {"method": "r²SCAN+rVV10", "program": "our DFT code", "energy_above_hull_meV_per_atom": 36, "magnetic_order": "none"}, "run_times": {"this_property": ["Our DFT code, r²SCAN+rVV10 single point with Bader charges (4 atoms, 2,048 k-points): 26 s on 4 vCPUs (AMD EPYC)."]}}